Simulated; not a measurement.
{"formula": "NiPd2Sn6", "space_group": "P2_1/c", "property": "plasma frequency and Fermi velocity", "method": {"name": "r²SCAN", "program": "The DFT code and BoltzTraP2 26.3.1", "known_error": "In our tests on 28 metals, its plasma frequencies missed the measured ones by 13% in the median and were mostly too high, most of all in the magnets Fe and FeSn, at 1.7 and 2.6 times the measured."}, "notes": ["BoltzTraP2 interpolated the bands from 8330 irreducible k-points. The sums over the Fermi surface are at 300 K, without spin–orbit coupling. The plasma frequency is Drude's, unscreened. All electrons are taken to have one mean free path λ, which isn't calculated. Correlations that make electrons heavier are left out.", "The remaining notes are on the crystal's structure and ground state.", "r²SCAN puts grey tin, the reference for Sn, about 0.1 eV per atom too far below white tin, the metal (against the real difference in Mehl et al., arXiv:2010.07168). So a metal's formation energy can be about 0.1 eV too high for each Sn atom, as our fit to measured intermetallics also finds, with a wide scatter. That changes its energy above the hull only where elemental Sn is a competing phase."], "values": {"plasma_frequency_eV": 4.13, "rms_fermi_velocity_1e5_m_per_s": 6.08, "resistivity_times_mean_free_path_1e-16_ohm_m2": 18.8, "lowest_plasma_frequency_eV": 3.73, "highest_plasma_frequency_eV": 4.68, "resistivity_times_mean_free_path_along_best_axis_1e-16_ohm_m2": 15.4, "resistivity_times_mean_free_path_along_worst_axis_1e-16_ohm_m2": 22.1}, "structure": {"cell": {"a": 6.872, "b": 6.597, "c": 10.763, "beta": 128.32}, "sites": [["Ni", "2a", 0, 0, 0], ["Pd", "4e", 0.2299, 0.1707, 0.7411], ["Sn", "4e", 0.0863, 0.1649, 0.4224], ["Sn", "4e", 0.2865, 0.656, 0.4457], ["Sn", "4e", 0.4051, 0.5464, 0.7789]], "relaxed_in": "r²SCAN", "starting_structure": "a calculated one from the Alexandria database"}, "ground_state": {"method": "r²SCAN", "program": "dft", "energy_above_hull_meV_per_atom": 88, "magnetic_order": "none"}, "notes_on_the_results": {"notes": ["The plasma frequency is 4.68 eV at 17° from the normal to the ab plane, 3.92 at 17° from a and 3.73 along b, with a root mean square of 4.13. On their own k-mesh, these sums have 0.38 states per eV and atom at the Fermi level.", "The resistivity times λ is 15.4 × 10⁻¹⁶ Ω m² at 19° from the normal to the ab plane, 20.4 at 19° from a and 22.1 along b, with a harmonic mean of 18.8."]}, "run_times": {"this_property": ["r²SCAN single point with band energies, 24 runs (18 atoms, 120 k-points): from 31 s (bands at 63 k-points) to 3.0 min (bands at 833 k-points) on 16 vCPUs (Intel Xeon), summing to 39 min.", "BoltzTraP2, band interpolation and Boltzmann transport, 5 runs (18 atoms, 8 bands): from 3 s (63 irreducible k-points) to 62 s (3,050 irreducible k-points) on 4 vCPUs (AMD EPYC), summing to 81 s.", "BoltzTraP2, band interpolation and Boltzmann transport (18 atoms, 8 bands, 8,330 irreducible k-points): 2.6 min on 32 vCPUs (Intel Xeon).", "Together these used 12 vCPU-hours."]}}